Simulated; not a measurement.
{"formula": "LaInTeO6", "space_group": "P312", "property": "Seebeck coefficient against doping and temperature", "of": {"carriers": "electrons"}, "method": {"name": "Boltzmann equation at a constant relaxation time, on r²SCAN's bands with spin–orbit coupling", "program": "The DFT code and BoltzTraP2 26.3.1", "known_error": "In our only tests with gaps over 1 eV in r²SCAN, on three oxides and TiCoSb, whose gaps reach 2.2 eV, it fell short of all 14 measured coefficients, typically by a third."}, "notes": ["BoltzTraP2 interpolated the bands from 58 k-points that symmetry leaves distinct, and misses further points near the edges by about 2 meV.", "Each mass is that of one parabolic band with as many electrons and the same conductivity or Seebeck coefficient.", "The values without an axis are for grains of all orientations side by side.", "While one sign of carrier conducts, the coefficient depends on how the relaxation time changes with energy, and not on its length. The second set of values has scattering in proportion to the density of states, which in doped crystals missed measurements by more, nearly always falling short, and sometimes had the wrong sign.", "The highest power factor is sought among the dopings of 10¹⁷ to 10²¹ per cm³ that give the coefficient the carriers' own sign, and leave the Fermi level within 0.5 eV of the gap.", "Doping only moves the Fermi level in the static crystal's bands, which is crude at 10²¹ per cm³. Phonon drag and polarons are left out, and whether the crystal can be so doped or so heated isn't calculated.", "The remaining notes are on the crystal's structure and ground state.", "The gap in r²SCAN is typically 20 to 30% too narrow, by our tests."], "caution": "Some of these results are doubtful; see the notes after them.", "values": {"net_doping_per_cm3": [1e+18, 1e+19, 1e+20, 1e+21], "seebeck_coefficient_microvolt_per_K": {"300 K": [-408, -218, -72, null], "600 K": [-500, -304, -130, null], "900 K": [-555, -358, -173, null]}, "seebeck_coefficient_with_scattering_by_density_of_states_microvolt_per_K": {"300 K": [-356, -171, -42, null], "600 K": [-446, -252, -85, null], "900 K": [-497, -301, -119, null]}, "seebeck_coefficient_by_axis_microvolt_per_K": {"a": {"300 K": [-408, -218, -72, null], "600 K": [-500, -304, -130, null], "900 K": [-554, -358, -173, null]}, "c": {"300 K": [-409, -218, -72, null], "600 K": [-500, -305, -130, null], "900 K": [-555, -358, -174, null]}}, "conductivity_over_relaxation_time_1e18_per_ohm_m_s": {"300 K": [0.053, 0.52, 4.8, null], "600 K": [0.049, 0.49, 4.6, null], "900 K": [0.046, 0.46, 4.3, null]}, "conductivity_over_relaxation_time_by_axis_1e18_per_ohm_m_s": {"a": {"300 K": [0.055, 0.54, 5.0, null], "600 K": [0.051, 0.51, 4.8, null], "900 K": [0.048, 0.47, 4.5, null]}, "c": {"300 K": [0.048, 0.48, 4.4, null], "600 K": [0.045, 0.45, 4.2, null], "900 K": [0.042, 0.42, 4.0, null]}}, "fermi_level_above_the_conduction_band_bottom_eV": {"300 K": [-0.06, 0.01, 0.14, null], "600 K": [-0.17, -0.05, 0.12, null], "900 K": [-0.31, -0.13, 0.09, null]}, "conductivity_mass_in_electron_masses": {"300 K": [0.54, 0.54, 0.59, null], "600 K": [0.57, 0.58, 0.61, null], "900 K": [0.61, 0.62, 0.65, null]}, "seebeck_mass_in_electron_masses": {"300 K": [0.52, 0.52, 0.53, null], "600 K": [0.53, 0.53, 0.54, null], "900 K": [0.54, 0.54, 0.54, null]}, "highest_power_factor_over_relaxation_time_1e10_W_per_m_K2_s": {"300 K": 2.9, "600 K": 7.8, "900 K": 13}, "doping_at_that_power_factor_per_cm3": {"300 K": 3e+19, "600 K": 9e+19, "900 K": 1e+20}, "seebeck_coefficient_at_that_power_factor_microvolt_per_K": {"300 K": -137, "600 K": -140, "900 K": -146}, "gap_of_these_bands_eV": 3.59}, "structure": {"cell": {"a": 5.402, "c": 5.137}, "sites": [["La", "1a", 0, 0, 0], ["In", "1d", "1/3", "2/3", 0.5], ["Te", "1f", "2/3", "1/3", 0.5], ["O", "6l", 0.38, 0.0317, 0.7144]], "relaxed_in": "r²SCAN", "starting_structure": "a calculated one from the Alexandria database"}, "ground_state": {"method": "r²SCAN", "program": "dft", "energy_above_hull_meV_per_atom": 13, "magnetic_order": "none"}, "notes_on_the_results": {"notes": ["The bands have a gap of 3.59 eV, against a gap of 3.60 eV without spin–orbit coupling. r²SCAN puts empty f bands too low and filled ones too high, so these results would be unreliable if the narrow f bands of La lay near a band edge, which this calculation doesn't tell.", "Within 0.3 eV of their bottom, the conduction bands have minima at Γ (one valley).", "A null Seebeck coefficient at one doping is where the Fermi level would lie over 0.5 eV beyond the gap, which wasn't calculated."]}, "run_times": {"this_property": ["r²SCAN+SOC single point with band energies, 2 runs (9 atoms, 81 k-points): 22 s (bands at 42 k-points) and 23 s (bands at 52 k-points) on 16 vCPUs (Intel Xeon).", "BoltzTraP2, band interpolation and Boltzmann transport (9 atoms, 18 bands, 58 irreducible k-points): 9 s on 4 vCPUs (AMD EPYC).", "BoltzTraP2, band interpolation and search for valleys (9 atoms, 18 bands, 58 irreducible k-points): 2 s on 4 vCPUs (AMD EPYC).", "Together these used 13 vCPU-minutes."]}}